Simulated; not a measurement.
{"series": "Ions by the loss of X from GeCl2X2, in the gas", "what_changes": "the ligand X", "about": "These values are gathered from the members' own records, and the series may have further members that aren't given here. A pair of members is compared in the methods that have both. The methods disagree on it if two put it in opposite orders, each by more than any stated margin, and it's otherwise too close to tell if one is within that margin. Signs are counted likewise. A percentage is null where the mean size is within the margin. Agreement between methods doesn't show that they're right.", "quantities": [{"quantity": "the threshold at 0 K of dissociative attachment, with the electron on what is lost, in eV", "methods_and_checks": ["A threshold is the least energy that an electron has to bring for the parts at rest, with no barrier or resonance calculated, and a negative one means that the step gives out energy. Single points in PySCF, in a triple-zeta basis with diffuse functions (quadruple zeta for CCSD(T)), on ωB97X-D3(BJ) structures, with a shared spin–orbit shift and, unless the value is vertical, zero-point energy. A member may never have been made. Each ion has the lowest form that any start reached. Other isomers weren't searched for, and may lie lower. Thresholds of attachment aren't checked against measurements."], "members": [{"member": "e⁻ + GeH2Cl2 → GeHCl2 + H⁻ (X = H)", "ωB97M-V": 2.61, "PBE0-D3(BJ)": 2.68, "r²SCAN-D4": 2.58, "B2GP-PLYP-D3(BJ)": 2.84, "CCSD(T)": 2.76}, {"member": "e⁻ + GeMe2Cl2 → GeMeCl2 + CH3⁻ (X = Me)", "ωB97M-V": 3.32, "PBE0-D3(BJ)": 3.35, "r²SCAN-D4": 3.21, "B2GP-PLYP-D3(BJ)": 3.4, "CCSD(T)": 3.39}, {"member": "e⁻ + GeEt2Cl2 → GeEtCl2 + C2H5⁻ (X = Et)", "ωB97M-V": 3.45, "PBE0-D3(BJ)": 3.48, "r²SCAN-D4": 3.33, "B2GP-PLYP-D3(BJ)": 3.55, "CCSD(T)": 3.54}, {"member": "e⁻ + GeF2Cl2 → GeFCl2 + F⁻ (X = F)", "ωB97M-V": 1.79, "PBE0-D3(BJ)": 1.76, "r²SCAN-D4": 1.78, "B2GP-PLYP-D3(BJ)": 1.81, "CCSD(T)": 1.96}, {"member": "e⁻ + GeCl2Br2 → GeCl2Br + Br⁻ (X = Br)", "ωB97M-V": -0.18, "PBE0-D3(BJ)": -0.16, "r²SCAN-D4": -0.25, "B2GP-PLYP-D3(BJ)": -0.09, "CCSD(T)": -0.09}, {"member": "e⁻ + GeCl2I2 → GeCl2I + I⁻ (X = I)", "ωB97M-V": -0.6, "PBE0-D3(BJ)": -0.55, "r²SCAN-D4": -0.68, "B2GP-PLYP-D3(BJ)": -0.44, "CCSD(T)": -0.51}, {"member": "e⁻ + GeCl2(NH2)2 → GeCl2(NH2) + NH2⁻ (X = NH2, amido)", "ωB97M-V": 2.93, "PBE0-D3(BJ)": 2.93, "r²SCAN-D4": 2.8, "B2GP-PLYP-D3(BJ)": 2.97, "CCSD(T)": 3.0}, {"member": "e⁻ + GeCl2(NMe2)2 → GeCl2(NMe2) + NMe2⁻ (X = NMe2, dimethylamido)", "ωB97M-V": 2.53, "PBE0-D3(BJ)": 2.41, "r²SCAN-D4": 2.21, "B2GP-PLYP-D3(BJ)": 2.6}, {"member": "e⁻ + GeCl2(OH)2 → GeCl2(OH) + OH⁻ (X = OH, hydroxo)", "ωB97M-V": 2.5, "PBE0-D3(BJ)": 2.5, "r²SCAN-D4": 2.44, "B2GP-PLYP-D3(BJ)": 2.51, "CCSD(T)": 2.6}], "agreement": {"margin": 0.05, "all methods": {"on_each_member's_sign": {"agree": 9, "disagree": 0}, "on_each_pair's_order": {"agree": 35, "disagree": 1}}, "PBE0-D3(BJ) against ωB97M-V": {"on_each_member's_sign": {"agree": 9, "disagree": 0}, "on_each_pair's_order": {"agree": 35, "disagree": 0, "too_close_to_tell": 1}, "mean_difference": 0.00556, "mean_absolute_difference_as_percent_of_the_mean_size": 1.8, "mean_absolute_difference_in_changes_between_members_as_percent_of_their_mean_size": 3.7}, "r²SCAN-D4 against ωB97M-V": {"on_each_member's_sign": {"agree": 9, "disagree": 0}, "on_each_pair's_order": {"agree": 35, "disagree": 0, "too_close_to_tell": 1}, "mean_difference": -0.103, "mean_absolute_difference_as_percent_of_the_mean_size": 4.7, "mean_absolute_difference_in_changes_between_members_as_percent_of_their_mean_size": 5.8}, "B2GP-PLYP-D3(BJ) against ωB97M-V": {"on_each_member's_sign": {"agree": 9, "disagree": 0}, "on_each_pair's_order": {"agree": 35, "disagree": 0, "too_close_to_tell": 1}, "mean_difference": 0.0889, "mean_absolute_difference_as_percent_of_the_mean_size": 4.0, "mean_absolute_difference_in_changes_between_members_as_percent_of_their_mean_size": 5.0}, "CCSD(T) against ωB97M-V": {"on_each_member's_sign": {"agree": 8, "disagree": 0}, "on_each_pair's_order": {"agree": 28, "disagree": 0}, "mean_difference": 0.104, "mean_absolute_difference_as_percent_of_the_mean_size": 4.8, "mean_absolute_difference_in_changes_between_members_as_percent_of_their_mean_size": 2.3}}}, {"quantity": "the threshold at 0 K of dissociative ionisation, in eV", "methods_and_checks": ["A threshold is the least energy that an electron has to bring for the parts at rest, with no barrier or resonance calculated, and a negative one means that the step gives out energy. Single points in PySCF, in a triple-zeta basis with diffuse functions (quadruple zeta for CCSD(T)), on ωB97X-D3(BJ) structures, with a shared spin–orbit shift and, unless the value is vertical, zero-point energy. A member may never have been made. Each ion has the lowest form that any start reached. Other isomers weren't searched for, and may lie lower. The check that follows covers only the members that are marked as within it. On 16 measured thresholds of dissociative ionisation (of halomethanes, three hydrides and three carbonyls), ωB97M-V is off by a mean of 0.25 eV (2.1%), which passes the limit of 3% that was set beforehand, as do its trends."], "members": [{"member": "e⁻ + GeH2Cl2 → GeHCl2⁺ + H + 2 e⁻ (X = H)", "ωB97M-V": 11.54, "PBE0-D3(BJ)": 11.48, "r²SCAN-D4": 11.54, "B2GP-PLYP-D3(BJ)": 11.5, "CCSD(T)": 11.62}, {"member": "e⁻ + GeMe2Cl2 → GeMeCl2⁺ + CH3 + 2 e⁻ (X = Me)", "ωB97M-V": 11.02, "PBE0-D3(BJ)": 10.95, "r²SCAN-D4": 10.83, "B2GP-PLYP-D3(BJ)": 10.98, "CCSD(T)": 11.09}, {"member": "e⁻ + GeEt2Cl2 → GeEtCl2⁺ + C2H5 + 2 e⁻ (X = Et)", "ωB97M-V": 10.73, "PBE0-D3(BJ)": 10.62, "r²SCAN-D4": 10.49, "B2GP-PLYP-D3(BJ)": 10.71, "CCSD(T)": 10.84}, {"member": "e⁻ + GeF2Cl2 → GeFCl2⁺ + F + 2 e⁻ (X = F)", "ωB97M-V": 14.01, "PBE0-D3(BJ)": 13.9, "r²SCAN-D4": 14.06, "B2GP-PLYP-D3(BJ)": 14.02, "CCSD(T)": 14.13}, {"member": "e⁻ + GeCl2Br2 → GeCl2Br⁺ + Br + 2 e⁻ (X = Br)", "ωB97M-V": 11.41, "PBE0-D3(BJ)": 11.49, "r²SCAN-D4": 11.53, "B2GP-PLYP-D3(BJ)": 11.46, "CCSD(T)": 11.47}, {"member": "e⁻ + GeCl2I2 → GeCl2I⁺ + I + 2 e⁻ (X = I)", "ωB97M-V": 10.48, "PBE0-D3(BJ)": 10.6, "r²SCAN-D4": 10.56, "B2GP-PLYP-D3(BJ)": 10.56, "CCSD(T)": 10.51}, {"member": "e⁻ + GeCl2(NH2)2 → GeCl2(NH2)⁺ + NH2 + 2 e⁻ (X = NH2, amido)", "ωB97M-V": 11.28, "PBE0-D3(BJ)": 11.19, "r²SCAN-D4": 11.14, "B2GP-PLYP-D3(BJ)": 11.25, "CCSD(T)": 11.34}, {"member": "e⁻ + GeCl2(NMe2)2 → GeCl2(NMe2)⁺ + NMe2 + 2 e⁻ (X = NMe2, dimethylamido)", "note": "In ωB97M-V the form found of GeCl2(NMe2)⁺ lies 0.46 eV above GeCl2 and NMe2⁺ (rearranged), so it's at best metastable, and a loose complex of those would be lower.", "ωB97M-V": 10.37, "PBE0-D3(BJ)": 10.23, "r²SCAN-D4": 10.11, "B2GP-PLYP-D3(BJ)": 10.36}, {"member": "e⁻ + GeCl2(OH)2 → GeCl2(OH)⁺ + OH + 2 e⁻ (X = OH, hydroxo)", "ωB97M-V": 12.45, "PBE0-D3(BJ)": 12.36, "r²SCAN-D4": 12.4, "B2GP-PLYP-D3(BJ)": 12.46, "CCSD(T)": 12.57}], "agreement": {"margin": 0.05, "all methods": {"on_each_member's_sign": {"agree": 9, "disagree": 0}, "on_each_pair's_order": {"agree": 34, "disagree": 1, "too_close_to_tell": 1}}, "PBE0-D3(BJ) against ωB97M-V": {"on_each_member's_sign": {"agree": 9, "disagree": 0}, "on_each_pair's_order": {"agree": 34, "disagree": 0, "too_close_to_tell": 2}, "mean_difference": -0.0522, "mean_absolute_difference_as_percent_of_the_mean_size": 0.8, "mean_absolute_difference_in_changes_between_members_as_percent_of_their_mean_size": 7.7}, "r²SCAN-D4 against ωB97M-V": {"on_each_member's_sign": {"agree": 9, "disagree": 0}, "on_each_pair's_order": {"agree": 34, "disagree": 1, "too_close_to_tell": 1}, "mean_difference": -0.07, "mean_absolute_difference_as_percent_of_the_mean_size": 1.1, "mean_absolute_difference_in_changes_between_members_as_percent_of_their_mean_size": 13.8}, "B2GP-PLYP-D3(BJ) against ωB97M-V": {"on_each_member's_sign": {"agree": 9, "disagree": 0}, "on_each_pair's_order": {"agree": 35, "disagree": 0, "too_close_to_tell": 1}, "mean_difference": 0.00111, "mean_absolute_difference_as_percent_of_the_mean_size": 0.3, "mean_absolute_difference_in_changes_between_members_as_percent_of_their_mean_size": 3.8}, "CCSD(T) against ωB97M-V": {"on_each_member's_sign": {"agree": 8, "disagree": 0}, "on_each_pair's_order": {"agree": 28, "disagree": 0}, "mean_difference": 0.0813, "mean_absolute_difference_as_percent_of_the_mean_size": 0.7, "mean_absolute_difference_in_changes_between_members_as_percent_of_their_mean_size": 3.1}}}, {"quantity": "the threshold at 0 K of dissociative attachment, with the electron on what remains, in eV", "methods_and_checks": ["A threshold is the least energy that an electron has to bring for the parts at rest, with no barrier or resonance calculated, and a negative one means that the step gives out energy. Single points in PySCF, in a triple-zeta basis with diffuse functions (quadruple zeta for CCSD(T)), on ωB97X-D3(BJ) structures, with a shared spin–orbit shift and, unless the value is vertical, zero-point energy. A member may never have been made. Each ion has the lowest form that any start reached. Other isomers weren't searched for, and may lie lower. Thresholds of attachment aren't checked against measurements."], "members": [{"member": "e⁻ + GeH2Cl2 → GeHCl2⁻ + H (X = H)", "ωB97M-V": 0.33, "PBE0-D3(BJ)": 0.34, "r²SCAN-D4": 0.36, "B2GP-PLYP-D3(BJ)": 0.38, "CCSD(T)": 0.45}, {"member": "e⁻ + GeMe2Cl2 → GeMeCl2⁻ + CH3 (X = Me)", "ωB97M-V": 0.46, "PBE0-D3(BJ)": 0.51, "r²SCAN-D4": 0.33, "B2GP-PLYP-D3(BJ)": 0.51, "CCSD(T)": 0.53}, {"member": "e⁻ + GeEt2Cl2 → GeEtCl2⁻ + C2H5 (X = Et)", "ωB97M-V": 0.33, "PBE0-D3(BJ)": 0.36, "r²SCAN-D4": 0.19, "B2GP-PLYP-D3(BJ)": 0.41, "CCSD(T)": 0.44}, {"member": "e⁻ + GeF2Cl2 → GeFCl2⁻ + F (X = F)", "ωB97M-V": 1.26, "PBE0-D3(BJ)": 1.25, "r²SCAN-D4": 1.37, "B2GP-PLYP-D3(BJ)": 1.37, "CCSD(T)": 1.47}, {"member": "e⁻ + GeCl2Br2 → GeCl2Br⁻ + Br (X = Br)", "ωB97M-V": -0.82, "PBE0-D3(BJ)": -0.64, "r²SCAN-D4": -0.64, "B2GP-PLYP-D3(BJ)": -0.66, "CCSD(T)": -0.68}, {"member": "e⁻ + GeCl2I2 → GeCl2I⁻ + I (X = I)", "ωB97M-V": -1.52, "PBE0-D3(BJ)": -1.3, "r²SCAN-D4": -1.36, "B2GP-PLYP-D3(BJ)": -1.3, "CCSD(T)": -1.39}, {"member": "e⁻ + GeCl2(NH2)2 → GeCl2(NH2)⁻ + NH2 (X = NH2, amido)", "ωB97M-V": 0.46, "PBE0-D3(BJ)": 0.5, "r²SCAN-D4": 0.39, "B2GP-PLYP-D3(BJ)": 0.55, "CCSD(T)": 0.6}, {"member": "e⁻ + GeCl2(NMe2)2 → GeCl2(NMe2)⁻ + NMe2 (X = NMe2, dimethylamido)", "ωB97M-V": -0.1, "PBE0-D3(BJ)": -0.09, "r²SCAN-D4": -0.24, "B2GP-PLYP-D3(BJ)": 0.07}, {"member": "e⁻ + GeCl2(OH)2 → GeCl2(OH)⁻ + OH (X = OH, hydroxo)", "ωB97M-V": 0.63, "PBE0-D3(BJ)": 0.67, "r²SCAN-D4": 0.67, "B2GP-PLYP-D3(BJ)": 0.76, "CCSD(T)": 0.84}], "agreement": {"margin": 0.05, "all methods": {"on_each_member's_sign": {"agree": 8, "disagree": 1}, "on_each_pair's_order": {"agree": 32, "disagree": 0, "too_close_to_tell": 4}}, "PBE0-D3(BJ) against ωB97M-V": {"on_each_member's_sign": {"agree": 9, "disagree": 0}, "on_each_pair's_order": {"agree": 34, "disagree": 0, "too_close_to_tell": 2}, "mean_difference": 0.0633, "mean_absolute_difference_as_percent_of_the_mean_size": 10.0, "mean_absolute_difference_in_changes_between_members_as_percent_of_their_mean_size": 9.1}, "r²SCAN-D4 against ωB97M-V": {"on_each_member's_sign": {"agree": 9, "disagree": 0}, "on_each_pair's_order": {"agree": 32, "disagree": 0, "too_close_to_tell": 4}, "mean_difference": 0.00444, "mean_absolute_difference_as_percent_of_the_mean_size": 16.9, "mean_absolute_difference_in_changes_between_members_as_percent_of_their_mean_size": 16.6}, "B2GP-PLYP-D3(BJ) against ωB97M-V": {"on_each_member's_sign": {"agree": 8, "disagree": 1}, "on_each_pair's_order": {"agree": 34, "disagree": 0, "too_close_to_tell": 2}, "mean_difference": 0.118, "mean_absolute_difference_as_percent_of_the_mean_size": 17.9, "mean_absolute_difference_in_changes_between_members_as_percent_of_their_mean_size": 7.4}, "CCSD(T) against ωB97M-V": {"on_each_member's_sign": {"agree": 8, "disagree": 0}, "on_each_pair's_order": {"agree": 26, "disagree": 0, "too_close_to_tell": 2}, "mean_difference": 0.141, "mean_absolute_difference_as_percent_of_the_mean_size": 19.4, "mean_absolute_difference_in_changes_between_members_as_percent_of_their_mean_size": 5.7}}}]}